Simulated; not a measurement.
{"formula": "RbBiCuBr6", "space_group": "P1", "property": "magnetic ground state among collinear orders", "method": {"name": "r²SCAN+U+rVV10 (U = 3 eV on Cu)", "program": "dft", "known_error": "It can choose the wrong order, or give one to a crystal that really has none, and on three antiferromagnets of divalent Cu in our tests, r²SCAN with a U made the strongest coupling 1.3 to 1.9 times the measured one. Its competing phases and elements may have used any of our builds. Put on one zero, their energies agreed within 0.13 meV per atom in nine of ten, but about one magnetic run in fifty ended in another state."}, "notes": ["The moments are spins alone, and a site's is that within a sphere whose radius is about 0.4 of its atom's shortest bond.", "A label such as Br2 counts that element's sites, in the structure's order.", "The values with spin–orbit coupling rest on a further run, with no atom moved and the spins started along c. All the others leave it out.", "In our tests on five chlorides and bromides, the gap in r²SCAN with a U was up to 1.5 eV too narrow.", "Where Cu is beyond divalent, the gap and the moments can be false: r²SCAN with a U gave both to LaCuO₃, whose films are paramagnetic metals (Wang et al., arXiv:2504.07369, 2025)."], "caution": "Some of these results are doubtful; see the notes after them.", "structure": {"cell": {"a": 6.851, "b": 6.868, "c": 7.23, "alpha": 93.6, "beta": 96.95, "gamma": 111.6}, "sites": [["Rb", "1a", 0, 0, 0], ["Bi", "1a", 0.3858, 0.6528, 0.5077], ["Cu", "1a", 0.7604, 0.3291, 0.4524], ["Br", "1a", 0.0189, 0.5796, 0.2376], ["Br", "1a", 0.0709, 0.3114, 0.6505], ["Br", "1a", 0.4286, 0.9599, 0.7884], ["Br", "1a", 0.4631, 0.3506, 0.245], ["Br", "1a", 0.6654, -0.0368, 0.3117], ["Br", "1a", 0.7131, 0.5482, 0.714]], "relaxed_in": "r²SCAN+U+rVV10 (U = 3 eV on Cu)", "starting_structure": "a calculated one from the Alexandria database"}, "values": {"magnetic_order": "antiferromagnetic", "kind_of_order_is_decided_in_this_method": false, "net_moment_μB_per_formula_unit": 0.0, "site_moments_μB": {"Cu": [0.5, -0.5], "Br2": [0.09, -0.09], "Br4": [0.1, -0.1], "Br5": [0.07, -0.07], "Br6": [0.06, -0.06]}, "with_spin_orbit": {"sizes_of_spin_moments_μB": {"Cu": 0.49}}, "without_it_on_the_same_k_points": {"sizes_of_spin_moments_μB": {"Cu": 0.5}}, "list_of_orders": [{"order": "the ground state's order (spins opposed in all of the Cu–Cu pairs at 6.85 Å, none at 6.87 Å and none at 7.23 Å)", "energy_meV_per_magnetic_atom": -0.9}, {"order": "spins opposed in all of the Cu–Cu pairs at 6.85 Å, none at 6.87 Å and all at 7.23 Å", "energy_meV_per_magnetic_atom": -0.8}, {"order": "spins opposed in all of the Cu–Cu pairs at 6.85 Å, all at 6.87 Å and none at 7.23 Å", "energy_meV_per_magnetic_atom": -0.7}, {"order": "spins opposed in all of the Cu–Cu pairs at 6.85 Å, all at 6.87 Å and all at 7.23 Å", "energy_meV_per_magnetic_atom": -0.6}, {"order": "parallel spins", "energy_meV_per_magnetic_atom": 0}]}, "ground_state": {"method": "r²SCAN+U+rVV10", "program": "dft", "energy_above_hull_meV_per_atom": 56}, "notes_on_the_results": {"notes": ["By their coarse meshes of k-points, the list's energies can be several meV off.", "The lowest orders that were compared lie within 1 meV per magnetic atom of each other, so in this method the crystal would order only below about 10 K, if at all, unless other pairs of spins couple more strongly.", "The magnetic order is undecided, since the lowest states are too close to rank with confidence. One of them has a net moment of 1.0 μB per formula unit, and the values are for another. Spins are opposed in all of the Cu–Cu pairs at 6.85 Å and in none at 6.87 Å. The spins form alternating (100) layers, 6.3 Å apart. With its spins parallel, the net moment is 1.00 μB per formula unit, which counts the spin outside the spheres too.", "This is the lowest state found from nine collinear starts. The list's distances and energies, per Cu, are from rougher runs with fewer k-points, on the structure relaxed from parallel spins. With the full k-points, and relaxed only where that promised a gain, this state lies 1.0 meV per Cu below parallel spins. Relaxing this order promised next to no gain, so its structure is the one to which the parallel start relaxed. The gap depends on the order: in r²SCAN+U+rVV10 and on the same k-points, another state, with a net moment of 1.0 μB per formula unit, has a gap that is 0.10 eV narrower. The list leaves out further states, from −0.1 up.", "The electrons with a U may settle in several states, and this is the lowest that a search found in this cell."]}}